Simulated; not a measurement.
{"material": "amorphous Si₇₈Sr₂₂ oxide", "family": "silicate, aluminate and oxynitride glasses", "design": {"Al": 0, "Mg": 0, "Sr": 22, "La": 0, "Y": 0, "Sc": 0, "Ta": 0, "Ti": 0, "nitrogen": 0}, "nominal_atomic_percent": {"Si": 28.06, "Sr": 7.91, "O": 64.03}, "method": "A learned potential (a NEP fitted to r²SCAN) cooled 16 melts of about 399 atoms from 3980 K at 7 K/ps in LAMMPS. Anions were kept from pairing in the melts, and any percentage of N in the name is of the anions. The densities and neighbours are the potential's, at 300 K, over the 16 that stayed amorphous. The mean coordination counts the anions around a cation, which lie within 2.1 Å of Si and 3.3 Å of Sr. The neighbours are counted in the same way. The rest are means over small cells, which the potential quenched faster. r²SCAN in the DFT code relaxed the atoms without spin, in a cell whose volume the potential had set, and HSE06 was run on the result. A gap lies between a cell's highest filled and lowest empty levels at Γ, so tail and defect states count. The formation energy is from the elements' crystals and O₂ and N₂ molecules, with no correction. The quench is many orders of magnitude faster than any real melt's, and the glass has no hydrogen or pores, so a deposited film may be denser or lighter. This composition may crystallise or unmix when it is really melted.", "check_against_measurements": {"summary": "This method's density was compared with 56 measurements on bulk silicate, aluminate and oxynitride glasses, of which 23 were new after the potential's last refit. It was 4% low on average and 11% low at worst, in the only glass with Ta, and a change between two glasses was off by 3.7% (root mean square). Only one glass had Ti, and every one with nitrogen also had Mg, Sr, Sc, Y or La. The number density is the same quantity over the known mean mass, so it has the same errors. No deposited film was compared, and nor was any gap, formation energy or coordination number.", "properties": {"density": {"bar": "met", "least_change_taken_as_resolved": "8%"}, "number density": {"bar": "met", "least_change_taken_as_resolved": "8%"}}}, "density_g_per_cm3": {"mean": 2.732, "standard_error": 0.01}, "atoms_per_nm3": {"mean": 65.643, "standard_error": 0.244}, "mean_coordination": {"mean": 4.569, "standard_error": 0.011}, "formation_energy_ev_per_atom": {"mean": -3.003, "standard_error": 0.005}, "r2scan_gap_ev": {"mean": 4.397, "standard_error": 0.129}, "hse06_gap_ev": {"mean": 5.457, "standard_error": 0.132}, "each_glass_density_g_per_cm3": [2.738, 2.731, 2.743, 2.73, 2.702, 2.64, 2.723, 2.691, 2.755, 2.763, 2.724, 2.793, 2.779, 2.727, 2.685, 2.785], "neighbours": {"Si": {"O": {"number": 4.008, "distance_angstrom": 1.63}}, "Sr": {"O": {"number": 6.555, "distance_angstrom": 2.672}}}, "small_cells": {"asked": 6, "relaxed": 6, "with_hse06": 6, "whose_relaxation_ended_early": 0, "with_crystalline_order": 0}, "run_times": ["a learned potential's quench at 7 K/ps in LAMMPS, 4 melts to a run, 4 runs (398 to 400 atoms): 2,778 to 3,917 s each on 4 vCPUs (AMD EPYC).", "a learned potential's quench of 6 small cells in LAMMPS (78 atoms): 212 s on 4 vCPUs (AMD EPYC).", "r²SCAN relaxation, 6 runs (78 to 81 atoms): 44 to 106 s each on 16 vCPUs (Intel Xeon).", "r²SCAN single point, 6 runs (78 to 81 atoms): 8 to 13 s each on 16 vCPUs (Intel Xeon).", "HSE06 single point, 6 runs (78 to 81 atoms): 23 to 31 s each on 16 vCPUs (Intel Xeon)."]}